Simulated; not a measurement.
{"formula": "Na2YbP2O7", "space_group": "P-1", "property": "relaxed structure and formation energy", "method": {"name": "r²SCAN", "program": "dft", "known_error": "On oxides and halides in our tests, it missed measured formation enthalpies by 0.07 eV per atom and volumes by 1% on average. Its competing phases and elements may have used any of our builds. Put on one zero, their energies agreed within 0.13 meV per atom in nine of ten, but about one magnetic run in fifty ended in another state."}, "notes": ["A learned potential took the relaxation's first steps, and DFT finished it. No distortion of lower symmetry was looked for, except any that an order of spins or orbitals brings, so the crystal may be unstable against one.", "The hull is built from a list of measured and predicted phases of these elements, in the same method. Most of those were relaxed by a learned potential and then loosely by DFT, which in a few left the potential's cell as it was.", "A label such as Na1 counts that element's sites, in the structure's order.", "The formation energy is relative to bcc Na, fcc Yb, black P (measured enthalpies usually start from red P or else from white P, which lies higher) and O₂ molecules.", "Our list of phases has no other structure of this formula, so none was compared.", "r²SCAN binds trivalent Yb too weakly, by about 0.6 eV for each Yb atom beyond its usual error, and divalent YbCl₂ by 0.4, in our tests against measurement."], "caution": "Some of these results are doubtful; see the notes after them.", "structure": {"cell": {"a": 5.414, "b": 7.139, "c": 8.858, "alpha": 68.79, "beta": 89.29, "gamma": 88.83}, "sites": [["Na", "2i", 0.2311, 0.202, 0.0193], ["Na", "2i", 0.2639, 0.126, 0.4475], ["Yb", "2i", 0.263, 0.7391, 0.2847], ["P", "2i", 0.2111, 0.576, 0.6917], ["P", "2i", 0.2524, 0.8871, 0.8262], ["O", "2i", 0.0423, 0.0007, 0.7156], ["O", "2i", 0.0637, 0.4374, 0.3362], ["O", "2i", 0.2192, 0.8755, 0], ["O", "2i", 0.2297, 0.6529, 0.8437], ["O", "2i", 0.3389, 0.7313, 0.5481], ["O", "2i", 0.3397, 0.3717, 0.7551], ["O", "2i", 0.4916, 0.0468, 0.2412]], "relaxed_in": "r²SCAN", "before_relaxation": {"source": "a guess, made by putting other elements into another crystal's structure, and relaxing or resizing it with learned potentials", "space_group": "P-1", "cell": {"a": 5.427, "b": 7.141, "c": 8.877, "alpha": 69.3, "beta": 88.98, "gamma": 88.78}, "sites": [["Na", "2i", 0.2318, 0.1966, 0.0188], ["Na", "2i", 0.2655, 0.1331, 0.4438], ["Yb", "2i", 0.2587, 0.7388, 0.284], ["P", "2i", 0.2198, 0.5771, 0.6883], ["P", "2i", 0.2524, 0.8908, 0.8257], ["O", "2i", 0.0435, 0.0082, 0.7188], ["O", "2i", 0.0533, 0.439, 0.3423], ["O", "2i", 0.2173, 0.8706, 0.0005], ["O", "2i", 0.2293, 0.6619, 0.8346], ["O", "2i", 0.3484, 0.7273, 0.5441], ["O", "2i", 0.3488, 0.376, 0.7568], ["O", "2i", 0.4936, 0.0402, 0.2405]]}}, "values": {"formation_energy_eV_per_atom": -2.641, "energy_above_hull_meV_per_atom": 56, "cohesive_energy_eV_per_atom": 5.21, "band_gap_eV": 0.08, "gap_is_direct": false, "least_direct_gap_eV": 0.09, "density_g_per_cm3": 4.09, "volume_Å3_per_atom": 13.3, "magnetic_order": "none", "formation_energy_with_spin_orbit_eV_per_atom": -2.634, "band_gap_with_spin_orbit_eV": 0.0, "states_at_fermi_level_with_spin_orbit_per_eV_per_atom": null, "dimensions_of_bonding": 3, "is_polar": false, "nearest_neighbours_Å": {"P–O": 1.52, "Na–O": 2.29, "Yb–O": 2.32}, "neighbours": {"Na1": "8 O at 2.29 to 3.08 Å [1 more O at 3.49 Å]", "Na2": "7 O at 2.33 to 2.90 Å [1 more O at 3.40 Å]", "Yb": "6 O at 2.32 to 2.46 Å [YbO₆ octahedron, angles 73 to 109°]", "P1 and P2": "4 O at 1.52 to 1.63 Å", "O1": "1 P at 1.53 Å, 1 Yb at 2.46 Å and 3 Na (1 at 2.51, 1 at 2.59 and 1 at 2.71 Å)", "O2 and O6": "1 P at 1.52 Å, 1 Yb at 2.32 to 2.34 Å and 1 Na at 2.29 to 2.33 Å", "O3 and O7": "1 P at 1.52 Å, 1 Yb at 2.36 to 2.45 Å and 3 Na (2 at 2.35 to 2.53 and 1 at 2.90 to 3.03 Å)", "O4": "2 P at 1.63 Å (125° apart) and 2 Na at 3.03 and 3.08 Å", "O5": "1 P at 1.52 Å, 1 Yb at 2.35 Å and 2 Na at 2.41 and 2.65 Å"}, "shortest_distances_of_other_pairs_Å": {"Na–P": 2.91, "Na–Na": 3.05, "Na–Yb": 3.29}, "lowest_mixture_of_other_formulas": [{"formula": "YbPO4", "space_group": "I4_1/amd", "share_of_atoms": 0.5, "formation_energy_eV_per_atom": -3.079, "structure_is_from": "the Materials Project"}, {"formula": "Na4P2O7", "space_group": "P2_12_12_1", "share_of_atoms": 0.241, "formation_energy_eV_per_atom": -2.422, "structure_is_from": "the Materials Project"}, {"formula": "Na3PO4", "space_group": "P-42_1c", "share_of_atoms": 0.241, "formation_energy_eV_per_atom": -2.371, "structure_is_from": "the Materials Project"}, {"formula": "NaP7", "space_group": "I4_1/acd", "share_of_atoms": 0.018, "formation_energy_eV_per_atom": -0.208, "structure_is_from": "the Materials Project"}], "energy_above_that_mixture_meV_per_atom": 56}, "notes_on_the_results": {"notes": ["The values with spin–orbit coupling rest on a further run, with no atom moved. All the others leave it out. The states vary steeply with energy near the Fermi level, so their average can be far from the density at that level itself.", "With a gap as narrow as this crystal's, r²SCAN can put the wrong valley lowest, as it does in Ge.", "Through its 8 O, Na1 shares faces with 1 Yb and 1 P, edges with 4 Na, 1 Yb and 2 P, and corners with 4 Na, 1 Yb and 3 P. Through its 7 O, Na2 shares faces with 1 Na and 1 Yb, edges with 2 Na, 1 Yb and 1 P, and corners with 2 Na, 2 Yb and 5 P. Through its 6 O, Yb shares faces with 2 Na, edges with 2 Na, and corners with 3 Na and 6 P. Through its 4 O, P1 shares an edge with 1 Na, and corners with 4 Na, 3 Yb and 1 P (P–O–P 125°). Through its 4 O, P2 shares a face with 1 Na, edges with 2 Na, and corners with 4 Na, 3 Yb and 1 P (P–O–P 125°).", "The relaxed crystal is itself among the listed phases, one built by analogy with a form of Na₂CaP₂O₇.", "No moments survive from a start with parallel spins.", "The band gap is indirect, from the zone-boundary point k = (0.5, 0, 0.5) to Γ. The least direct gap lies at Γ. r²SCAN puts ytterbium's filled 4f states too high, so the real gap may be much wider than r²SCAN's. Here k is in the reciprocal axes of the conventional cell.", "With spin–orbit coupling any gap is at most 0.02 eV."]}, "run_times": {"relaxation_and_ground_state": ["The learned potential PET-MAD, first guess at the structure, which DFT may not use (24 atoms): 13 s on 4 vCPUs (AMD EPYC).", "r²SCAN single point, 5 runs (24 atoms): from 8 s (60 k-points, light settings) to 28 s (300 k-points) on 16 vCPUs, summing to 76 s.", "r²SCAN relaxation (24 atoms, 120 k-points, 8 steps): 28 s on 16 vCPUs (AMD EPYC).", "r²SCAN single point with band energies, 2 runs (24 atoms, 144 k-points): 18 s (bands at 22 k-points) and 29 s (bands at 371 k-points) on 16 vCPUs (AMD EPYC).", "r²SCAN+SOC single point with band energies (24 atoms, 96 k-points, bands at 15 k-points): 48 s on 16 vCPUs (AMD EPYC).", "r²SCAN+SOC single point with density of states (24 atoms, 64 k-points, 512-point k-mesh for the density of states): 8.2 min on 16 vCPUs (AMD EPYC).", "Together these used 3.1 vCPU-hours."]}}